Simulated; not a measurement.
{"formula": "PbBPO5", "space_group": "P3_121", "property": "spin–orbit splittings at the band edges", "method": {"name": "r²SCAN with spin–orbit coupling", "program": "dft", "known_error": "In our tests on 11 semiconductors with no atom heavier than tellurium, r²SCAN's split-off energies were typically 5% under the measured ones (in Carrier and Wei, arXiv:cond-mat/0403409), while its gaps are usually too narrow, and its spin splittings have had only one test against measurement (Sakano et al., arXiv:1205.3005)."}, "notes": ["The bands, and so the gap, were made self-consistent with spin–orbit coupling, with no atom moved.", "Coordinates of k are in the reciprocal axes of the conventional cell.", "The remaining notes are on the crystal's structure and ground state.", "The gap in r²SCAN is typically 20 to 30% too narrow, by our tests.", "With spin–orbit coupling a gap in r²SCAN is usually too narrow, so it needn't be nearer the real one than the gap without."], "values": {"r²SCAN_gap_without_the_coupling_eV": 5.02, "r²SCAN_gap_with_the_coupling_eV": 4.42, "valence_top_at": "near k = (0.22, 0.06, 0)", "conduction_bottom_at": "near k = (0.47, 0.06, 0.5)", "valence_spin_splitting_meV": 8, "conduction_spin_splitting_meV": 18, "conduction_spin_splitting_coefficient_α_eV_Å": 0.23}, "structure": {"cell": {"a": 6.929, "c": 6.875}, "sites": [["Pb", "3a", 0.3897, 0, "1/3"], ["B", "3a", 0.902, 0, "1/3"], ["P", "3b", 0.4009, 0, "5/6"], ["O", "3b", 0.9564, 0, "5/6"], ["O", "6c", 0.1381, 0.5824, 0.3102], ["O", "6c", 0.1473, 0.3328, 0.0396]], "relaxed_in": "r²SCAN", "starting_structure": "a calculated one from the Materials Project"}, "ground_state": {"method": "r²SCAN", "program": "dft", "energy_above_hull_meV_per_atom": 0, "magnetic_order": "none"}, "notes_on_the_results": {"notes": ["Without the coupling, neither edge is a threefold level that lies clear of the other bands, so no split-off energy is given.", "Spins at the valence edge: the band's two branches lie 7.8 meV apart. The edge is a valley away from the k-points at which time reversal makes them meet, so it has no linear coefficient.", "Spins at the conduction edge: the band's two branches lie 18 meV apart. The edge lies 0.050 Å⁻¹ from L, where time reversal makes them meet, and 3.4 meV lower than the band there. Near L they part by 2αk, with a linear coefficient α of 0.23 eV Å roughly along [2 1 −1], 0.18 along [0 1 0], and 0.06 at right angles to both. The spins turn the opposite way to k as k goes round the point, in Dresselhaus's pattern. Their component along any one axis makes up at most 56% of their squared length, with each direction of k weighted by its splitting squared. The points that are equivalent to it, or nearly, have other axes, and over them all the share is 41%. Rashba's pattern makes up 1% of the spins' squared length, with the same weights."]}, "run_times": {"this_property": ["r²SCAN+SOC single point with band energies (24 atoms, 48 k-points, with a search for the band edges over many further k-points): 56 s on 16 vCPUs (AMD EPYC)."]}}